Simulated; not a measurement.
{"formula": "BaCoAs2", "space_group": "Fmm2", "property": "altermagnetism and spin splitting", "method": {"name": "r²SCAN", "program": "dft", "known_error": "Its classing of a given order agreed with a second analysis for all 137 antiferromagnets in our tests, so it is as sure as the calculated order and structure."}, "notes": ["In the calculated order, spins are opposed in all of the Co–Co pairs at 2.80 Å and in none at 2.92 Å. The real crystal's pattern can be another.", "The remaining notes are on the crystal's structure and ground state.", "r²SCAN puts the magnetic metals Cr, Fe and Co too low in energy beside many of their compounds, so one that has been made can seem unstable, most of all where that element is among its competing phases.", "r²SCAN can give a metal moments that are too large, or that the real one lacks, and can choose the wrong order."], "structure": {"cell": {"a": 5.838, "b": 22.782, "c": 5.608}, "sites": [["Ba", "8c", 0, 0.1162, 0], ["Co", "8b", 0.25, 0.25, 0.2484], ["As", "8c", 0, 0.1979, 0.4985], ["As", "8d", 0.2113, 0, 0.2802]], "relaxed_in": "r²SCAN", "starting_structure": "a calculated one from the Alexandria database"}, "values": {"is_altermagnet": false, "largest_spin_moment_within_a_sphere_μB": 1.22, "best_other_order_less_best_altermagnet_meV_per_magnetic_atom": -84}, "ground_state": {"method": "r²SCAN", "program": "dft", "energy_above_hull_meV_per_atom": 71, "magnetic_order": "antiferromagnetic"}, "notes_on_the_results": {"notes": ["It isn't an altermagnet, since a translation takes one spin's atoms to the other's, which makes the two spins' bands the same at every k-point. Of the orders that were searched, the best altermagnet lies 84 meV per Co higher. That compares the best order of each sort on the structure and k-points of the search's rougher runs, and so leaves out what each gains by relaxing.", "The remaining notes are on the crystal's structure and ground state.", "Against the structure on which the magnetic orders were first compared, the lowest one's relaxation shifts atoms by up to 0.04 Å."]}}